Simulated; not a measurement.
{"formula": "CaMg6Al", "space_group": "Amm2", "property": "electric field gradients and quadrupole couplings", "method": {"name": "r²SCAN", "program": "dft", "known_error": "In our tests on 74 crystals, 83 quadrupole couplings of various elements lay typically 10% from the measured ones, and within 25% four times in five, though small ones can be far off."}, "notes": ["The gradients are for atoms at rest. Vzz is the tensor's principal value of largest size. A coupling is the size of eQVzz/h, for the isotope's tabulated quadrupole moment Q (Stone, IAEA, INDC(NDS)-0833, 2021). A site's number counts its element's sites in the structure's order."], "caution": "Some of these results are doubtful; see the notes after them.", "structure": {"cell": {"a": 5.122, "b": 6.355, "c": 11.589}, "sites": [["Ca", "2a", 0, 0, 0], ["Mg", "2b", 0.5, 0, 0.1663], ["Mg", "2b", 0.5, 0, 0.6471], ["Mg", "4d", 0, 0.2497, 0.7474], ["Mg", "4e", 0.5, 0.2435, 0.4044], ["Al", "2a", 0, 0, 0.4826]], "relaxed_in": "r²SCAN", "starting_structure": "a calculated one from the Alexandria database"}, "values": {"sites": {"Ca": {"Vzz_1e21_V_per_m2": 1.51, "asymmetry": 0.48, "isotope": "43Ca", "quadrupole_coupling_size_MHz": 1.49, "highest_NQR_line_MHz": 0.312}, "Mg1": {"Vzz_1e21_V_per_m2": 0.23, "asymmetry": 0.73, "isotope": "25Mg", "quadrupole_coupling_size_MHz": 1.08, "highest_NQR_line_MHz": 0.3}, "Mg2": {"Vzz_1e21_V_per_m2": 0.23, "asymmetry": 0.49, "isotope": "25Mg", "quadrupole_coupling_size_MHz": 1.09, "highest_NQR_line_MHz": 0.312}, "Mg3": {"Vzz_1e21_V_per_m2": -0.59, "asymmetry": 0.75, "isotope": "25Mg", "quadrupole_coupling_size_MHz": 2.82, "highest_NQR_line_MHz": 0.777}, "Mg4": {"Vzz_1e21_V_per_m2": 0.13, "asymmetry": 0.44, "isotope": "25Mg", "quadrupole_coupling_size_MHz": 0.644, "highest_NQR_line_MHz": 0.187}, "Al": {"Vzz_1e21_V_per_m2": -1.95, "asymmetry": 0.51, "Vzz_axis": "along b (towards a neighbouring Ca)", "isotope": "27Al", "quadrupole_coupling_size_MHz": 6.91, "highest_NQR_line_MHz": 1.98}}}, "ground_state": {"method": "r²SCAN", "program": "dft", "energy_above_hull_meV_per_atom": 106, "magnetic_order": "none"}, "notes_on_the_results": {"notes": ["By Löwdin's projections, Al's p orbital along the axis of Vzz holds 1.17 electrons, and the two across it 1.11 each on average. These counts move charge from anions to cations, so they compare only between sites with like neighbours, and to about 0.03 electron. In our tests an imbalance of under 0.2 electron followed the gradient poorly.", "At Ca, Mg1, Mg2, Mg3 and Mg4, a coarser mesh of k-points may change the gradient by up to a quarter, or by 0.04 × 10²¹ V/m² where it is small.", "The remaining notes are on the crystal's structure and ground state.", "Learned potentials relaxed some other structures of this formula and put them higher, and DFT didn't calculate them, so one may still be lower."]}, "run_times": {"this_property": ["r²SCAN single point with electric field gradients, 2 runs (8 atoms): 13 s (960 k-points) and 24 s (2,048 k-points) on 16 vCPUs (Intel Xeon).", "r²SCAN single point (8 atoms, 504 k-points): 54 s on 4 vCPUs (Intel Xeon).", "Together these used 13 vCPU-minutes."]}}